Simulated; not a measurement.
{"formula": "K2Pt(CN)4I2", "space_group": "P2_1/c", "property": "Bader charges", "method": {"name": "r²SCAN, with Bader's analysis of the density", "program": "our DFT code", "known_error": "In our tests on over 100 crystals, our DFT code's and VASP's mean charges of an element differed by 0.01 e in the median, and by about 0.3 e at most, in perchlorates, where our DFT code's match a calculation with all the electrons."}, "notes": ["A Bader charge is not an oxidation state: in a salt it's usually smaller, and in an alloy it also counts how the atoms share the space.", "Our own script averages the atoms' charges, and gives any maximum of the density on a bond between two like atoms of a non-metal or metalloid to those atoms.", "The values leave out spin–orbit coupling.", "The remaining notes are on the crystal's structure and ground state.", "In our tests on compounds of Rh, Ir, Pd, Pt or Au with oxygen or a halogen, the gap in r²SCAN was typically 30 to 50% narrower than HSE06's, which may itself be too wide."], "values": {"mean_charges_e": {"K": 0.89, "Pt": 0.74, "C": 0.88, "N": -1.42, "I": -0.18}, "mean_basin_volumes_Å3": {"K": 21.7, "Pt": 15.7, "C": 10.4, "N": 22.6, "I": 47.7}}, "structure": {"cell": {"a": 7.28, "b": 9.238, "c": 8.955, "beta": 107.71}, "sites": [["K", "4e", 0.47, 0.2118, 0.617], ["Pt", "2a", 0, 0, 0], ["C", "4e", 0.1996, 0.0419, 0.2049], ["C", "4e", 0.2012, 0.0403, 0.8943], ["N", "4e", 0.3218, 0.0668, 0.3197], ["N", "4e", 0.3225, 0.0674, 0.8398], ["I", "4e", 0.1042, 0.7176, 0.0304]], "relaxed_in": "r²SCAN", "starting_structure": "a measured one from the Crystallography Open Database"}, "ground_state": {"method": "r²SCAN", "program": "our DFT code", "energy_above_hull_meV_per_atom": 295, "magnetic_order": "none"}, "run_times": {"this_property": ["Our DFT code, r²SCAN single point with Bader charges (26 atoms, 72 k-points): 20 s on 16 vCPUs (AMD EPYC)."]}}